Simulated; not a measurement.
{"formula": "Y3Sc2Al3O12", "space_group": "Ia-3d", "property": "lattice thermal conductivity", "of": {"temperature_K": 300}, "method": {"name": "the phonons' Boltzmann equation with three-phonon, four-phonon and isotope scattering, and wave-like tunnelling between branches, on forces from r²SCAN", "program": "The DFT code, phono3py 4.13 and FourPhonon 1.3, with our own scripts for the force constants", "known_error": "In our test of r²SCAN near 300 K on 44 crystals that are bonded in three dimensions, it lay typically 13% above single crystals' measured values and 50% above polycrystals', and one in ten was off by a factor of 2."}, "notes": ["The crystal is taken as perfectly ordered, and any mixing of its elements on one kind of site, as in a solid solution, would usually lower the conductivity, and greatly if their masses differ widely.", "The conductivity is a mean over directions, for the perfect lattice as it is at 0 K, whether or not that survives to this temperature.", "The force constants were fitted to the forces in 18 randomly displaced supercells, with Born charges found by perturbation theory with r²SCAN.", "The strongest bonds set the cubic forces' share, which says little of a loosely held atom.", "The carriers' medians are weighted by the heat that each mode carries, and that of the free path needn't be the product of the other two. These medians follow whichever modes still carry the heat, so more scattering can raise them.", "Branches are counted from the lowest at each wavevector.", "The phonons' mesh has 125 wavevectors, and a listed mode's share of the heat is that of all its equivalent wavevectors together. The modes nearest Γ also stand for the longer waves that the mesh misses, so their shares, and those of the lowest frequencies, depend on the mesh.", "Tunnelling between branches is in the conductivity, and is left out of the shares of the heat and of the medians.", "The grains' walls are taken to scatter every phonon.", "Wavevectors q are in the reciprocal axes of the conventional cell.", "The remaining notes are on the crystal's structure and ground state.", "The gap in r²SCAN is typically 20 to 30% too narrow, by our tests."], "values": {"conductivity_W_per_m_K": 6.0, "isotopically_pure_conductivity_W_per_m_K": 6.1, "conductivity_in_100_nm_grains_W_per_m_K": 3.7, "frequency_below_which_heat_is_carried_in_100_nm_grains_cm-1": {"50%": 71, "90%": 295}, "percent_of_heat_by_the_lowest_three_branches_in_100_nm_grains": 65, "lattice_thermal_diffusivity_mm2_per_s": 2.3, "isochoric_heat_capacity_MJ_per_m3_K": 2.56, "heat_carriers": {"median_free_path_nm": 89, "median_speed_km_per_s": 4.2, "median_lifetime_ps": 15, "percent_of_heat_capacity_that_carries_half_the_heat": 0.22}, "frequency_below_which_heat_is_carried_cm-1": {"50%": 60, "90%": 180}, "percent_of_heat_by_frequency_cm-1": {"0 to 50": 32, "50 to 100": 49, "100 to 150": 7, "150 to 200": 4, "200 to 250": 2, "250 to 300": 1, "300 to 350": 1, "over 350": 4}, "percent_of_heat_by_branch": {"1": 32, "2": 24, "3": 25, "4": 2, "5": 1, "6": 1, "7 to 240": 16}, "modes_that_carry_the_most_heat": [{"branch": 3, "at": "q = (1/5, 1/5, 0)", "equivalent_wavevectors": 12, "frequency_cm-1": 61, "speed_km_per_s": 7.8, "lifetime_ps": 21, "percent_of_heat": 19.4}, {"branch": 1, "at": "q = (1/5, 1/5, 0)", "equivalent_wavevectors": 12, "frequency_cm-1": 34, "speed_km_per_s": 4.3, "lifetime_ps": 54, "percent_of_heat": 15.8}, {"branch": 2, "at": "q = (1/5, 1/5, 0)", "equivalent_wavevectors": 12, "frequency_cm-1": 36, "speed_km_per_s": 4.6, "lifetime_ps": 30, "percent_of_heat": 10.1}, {"branch": 1, "at": "q = (2/5, 1/5, 1/5)", "equivalent_wavevectors": 24, "frequency_cm-1": 58, "speed_km_per_s": 4.1, "lifetime_ps": 15, "percent_of_heat": 5.8}, {"branch": 2, "at": "q = (2/5, 1/5, 1/5)", "equivalent_wavevectors": 24, "frequency_cm-1": 60, "speed_km_per_s": 4.2, "lifetime_ps": 12, "percent_of_heat": 5.2}, {"branch": 3, "at": "q = (2/5, 0, 0)", "equivalent_wavevectors": 6, "frequency_cm-1": 86, "speed_km_per_s": 7.4, "lifetime_ps": 9.3, "percent_of_heat": 3.3}, {"branch": 1, "at": "q = (3/5, 1/5, 0)", "equivalent_wavevectors": 24, "frequency_cm-1": 71, "speed_km_per_s": 3.6, "lifetime_ps": 12, "percent_of_heat": 3.3}, {"branch": 2, "at": "q = (2/5, 0, 0)", "equivalent_wavevectors": 6, "frequency_cm-1": 46, "speed_km_per_s": 4.0, "lifetime_ps": 28, "percent_of_heat": 3.0}], "heat_capacity_weighted_anharmonic_linewidth_percent_of_frequency": 1.5, "cubic_forces_at_classical_thermal_displacements_percent_of_harmonic": 14, "four_phonon_percent_of_heat_carrying_phonons_scattering": 3, "tunnelling_percent_of_conductivity": 20}, "measured": ["Measured: thermal conductivity 8.5 W/(m K) (garnet, 298 K, undoped)."], "structure": {"cell": {"a": 12.333}, "sites": [["Y", "24c", 0.125, 0, 0.25], ["Sc", "16a", 0, 0, 0], ["Al", "24d", 0.375, 0, 0.25], ["O", "96h", 0.0315, 0.0568, 0.6568]], "relaxed_in": "r²SCAN", "starting_structure": "a calculated one from the Materials Project"}, "ground_state": {"method": "r²SCAN", "program": "dft", "energy_above_hull_meV_per_atom": 0, "magnetic_order": "none"}, "notes_on_the_results": {"notes": ["The conductivity would be 3% higher without four-phonon scattering, and 1% higher in the relaxation-time approximation.", "Our own correction for the longest sound waves, which phono3py's mesh samples poorly, gives 18% of the conductivity.", "Tunnelling isn't calculated again for the mean values without four-phonon scattering, with one isotope of each element and in grains, but is held at 1.2 W/(m K).", "By the fitted force constants, the lowest optical mode at Γ is 105 cm⁻¹, with 74% of its kinetic energy on Y and 15% on Sc; and the lowest mode of the waves that double the cell, at N, is 79 cm⁻¹, moving the atoms mostly across the wavevector, with 52% of its kinetic energy on Y, 23% on O and 15% on Sc.", "A separate calculation of its harmonic spectrum, by frozen waves, found no imaginary mode at its own wavevectors."]}, "run_times": {"this_property": ["Drawing of randomly displaced supercells: 5 s on 4 vCPUs (AMD EPYC).", "r²SCAN single point, 22 runs: from 26 s (240 atoms, 2 k-points) to 3.4 min (400 atoms, 2 k-points) on 16 vCPUs, summing to 25 min.", "r²SCAN DFPT permittivity and Born charges with their ground state (80 atoms, 3×3×3 k-mesh, further k-points of its own for the field's response): 57 s on 16 vCPUs (AMD EPYC).", "phono3py and FourPhonon, phonon Boltzmann transport with three-phonon scattering and randomly sampled four-phonon processes, after a fit of force constants to given forces (80 atoms, 125 three-phonon q-points): 11 min on 32 vCPUs (Intel Xeon).", "Together these used 13 vCPU-hours."]}}